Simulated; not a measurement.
{"what": "the C 1s XPS line at a defect", "defect": "a vacancy of Si", "place": "6.4 Å into the 4H-SiC from interface 2, the C face, (000-1), of 4H-SiC under SiO₂", "stack": "SiO₂ on the polar faces of 4H-SiC", "series": ["XPS lines: the Si vacancy in a stack of SiO₂ on the polar faces of 4H-SiC, by its depth at interface 2, the C face, (000-1), of 4H-SiC under SiO₂"], "model": "The clean cell has 282 atoms and is 11.1 × 11.1 Å in the plane. It repeats 15 Å of 4H-SiC and 11 Å of amorphous SiO₂, with no vacuum. In the plane the 4H-SiC has r²SCAN's lattice constant (a = 3.078 Å). The film is one small, fully bonded network of about 2.2 g/cm³, which stands in for the glass. Interface 1 has 11 Si–O bonds to the film, with one C adatom on three Si. Interface 2 has eight C–Si and three C–O bonds to the film. The cell is one of 48 networks that were annealed by switching bonds under a model of springs, with eight H atoms on chosen sorts of site. The learned potential PET-MAD relaxed the lowest, and r²SCAN chose among eight for a low energy, a clean gap, a small field in the channel and a usual density. The cell was aged until 47 anneals and pushes with PET-MAD proposed nothing that r²SCAN put 0.01 eV lower. r²SCAN then relaxed its atoms and its period. A real interface has many local structures, and this is only one.", "method": "XPS binding energies by ΔSCF in VASP 6.6.1, with plane waves to 420 eV and PAW potentials, in the screened hybrid HSE06, the meta-GGA r²SCAN and the GGA PBEsol, each self-consistent. A binding energy is the total energy with one core electron taken from one atom, less the ground state's, with the atoms held. The valence electrons relax about the hole. The hole is spherical and has no spin, and the other core electrons are frozen, so there are no multiplets, spin–orbit splittings, satellites or widths. The structures were relaxed beforehand in our DFT code's HSE06. The runs have the one k-point (¼, ¼, ¼). The electron leaves the cell, and the hole's periodic images are removed by this study's own solution of Komsa and Pasquarello's model, with the layers' calculated optical permittivities. That leaves a lone hole at its nearest interface, with the thick layer on each side going on for ever, and with any layer of under 8.5 Å between them as it is. No layer has free carriers. The defect has the lowest form that a search found near its site, from starts that were built by rule or proposed by learned potentials. It's named as it was built, and its bonds show what it became. Only a few of the added and near atoms have a hole. Most near ones were picked for a bond to an added atom or for the largest change of their potential in our DFT code, so they aren't typical. Each charge has the spin that a search for lower electronic states found in our DFT code, and keeps it with the hole. Of the charges that stayed at the defect, those given are up to three that HSE06 has lowest as the Fermi level crosses the gap of 4H-SiC, with the one at its top, and the neutral one of a bare O vacancy. None under −4 was tried, and those over +4 only for some impurities and added protons. The defect's own images are removed by that model too, with static permittivities, and its cell is lined up with the clean stack at the far atoms. The PAW files are C, H, O and Si_GW. VASP's warning from BRMIX comes once, as a charged cell's run starts from neutral atoms' densities, and is harmless there. Where mixing didn't settle, a run went on by direct minimisation, and any error from FEXCP is that first try's.", "known_errors": "Against measurements, this study's HSE06 values (r²SCAN's at metals) were off on average by 0.32 eV (28.4%) in 55 shifts of atoms at interfaces or defects (with the right sign in 50 of the 51 of 0.3 eV or more), 0.33 eV (12.1%) in 16 shifts between layers (with the right sign in 16 of the 16 of 0.3 eV or more) and 0.42 eV (42% of a typical shift of 1 eV) in 38 lines counted from another element's or from a metal's Fermi level. Our marks are 25% with nine right signs in ten for each of the first two groups, and 0.5 eV for the third. By those, the first misses. Without GeO₂'s values, whose miss led us to change Ge's PAW file, the first group was 0.29 eV (26.6%) off, and the first misses. 49 more measured values have no calculated one. A measured peak's assignment to a bonding is itself often inferred, and some were measured on another shell, as Ga's and Ge's 3d. As a test of the frozen core, HSE06's shifts between gas molecules were set against all-electron ΔSCF in PySCF: C 1s was, on average over 6 shifts, 0.09 eV (2%) off, mostly too large. In r²SCAN, a cell of twice the area moved six shifts in three clean stacks by up to 0.04 eV (4% of a shift of 1 eV), and a 4 × 4 mesh of k-points by up to 0.01. A shift between two layers includes this model's interface dipole. Its error can only be judged from the band offsets, which have the functional's own error too. In our DFT code's HSE06 its barrier for holes from 4H-SiC into amorphous SiO₂, at its (0001) face, is 0.64 eV (23%) under the median of 4 laboratories' measurements, which span 1.1 eV. Over this study's defects the size checks average 0.02, 0.03 and 0.07 eV at charges 0, ±1 and ±2 (about 9, 3 and 6% of the initial-state changes), though far-reaching forms have none. At ±3 and ±4, where few have one, the correction for the defect's images averages 0.4 eV (25%). No higher charge has one, so those are the least sure. ", "notes": ["With the defect in charge +2, a neighbouring C has moved into the vacant site; C74 lies 2.4 Å from its own site in the clean stack; C74 has moved onto the site of Si90.", "With the defect in charge +1, a neighbouring C has moved into the vacant site; C74 lies 2.3 Å from its own site in the clean stack; C74 has moved onto the site of Si90.", "An unpaired electron splits the lines of the atoms that it lies on, and the values are of the mean.", "No value is given where it wasn't run, as r²SCAN's hole had drawn electrons into an empty level. That is so in HSE06 for C74 in charge +2.", "No value is given where the hole pulls an empty level under the filled ones, and draws electrons into it, which sudden photoemission need not do. That is so in r²SCAN and PBEsol for C74 in charge +2, and in PBEsol for C74 in charge +1."], "conventions": "A shift is positive where the binding energy is higher, and counts from a layer's mean line in the clean stack: C 1s from that of the 4H-SiC. A mean line is that of the layer's regular inner atoms, with their mean initial state and the mean screening of up to three of them. A shift's initial-state part is that of the core's Kohn–Sham level in the ground state, and its final-state part is the rest, which comes from how the hole is screened. Each binding energy is calculated as a difference from the same line in a gas, and put on an absolute scale by the measured C 1s at 290.91 eV in CH₄ (as given in Huang, J. Chem. Theory Comput., 20, 7990, 2024). A shift uses no measured value. The valence edge of 4H-SiC is its bulk's, at the layer's middle in the clean stack, in each functional's own bands, and a crystal's includes spin–orbit coupling. Its distance from this cell's last filled level is our DFT code's, with r²SCAN's for PBEsol. A measurement from the Fermi level is higher by that level's height over the edge. An IAO charge is an atom's charge in our DFT code's intrinsic atomic orbitals, in HSE06, without the hole. Atoms keep their numbers in the clean stack. A depth counts from the plane that divides two layers, which an interface's own atoms can lie on either side of. Interface 1 is the Si face, (0001), of 4H-SiC under SiO₂. Interface 2 is the C face, (000-1), of 4H-SiC under SiO₂. Added atoms follow the last. A change is an atom's binding energy with the defect, less its own in the clean stack. Places in Å count from the defect's centre, with z across the layers. In the model of the images the defect is three Gaussian charges of either sign, at that centre and 4 Å above and below it, which add up to its own and are fitted to the far atoms' levels. A size check is what a cell of twice the area, relaxed again, would add to a line's initial-state part, going by the potential at that atom in our DFT code's HSE06. The values don't include it.", "mean_lines_of_the_clean_stack": [{"line": "C 1s", "layer": "4H-SiC", "inner_atoms": 60, "of_which_a_hole_counts_in_the_mean": 1, "shift_eV": "the zero", "C 1s binding energy from the valence edge of 4H-SiC, eV": {"HSE06": 281.51, "r²SCAN": 281.81, "PBEsol": 282.26}, "standard_deviation_of_their_initial_state_shifts_in_PBEsol_eV": 0.1, "slope_of_the_layer's_initial_state_shifts_along_z_in_PBEsol_eV_per_nm": -0.16, "part of the line that is screening by the other layers, in the continuum model, eV": 0.04}], "the_same_atoms_in_the_clean_stack": [{"atom": "C74", "place": "5.8 Å into the 4H-SiC from interface 2", "bonds_angstrom": {"Si59": 1.88, "Si88": 1.881, "Si90": 1.884, "Si78": 1.884}, "iao_charge": -1.07, "C 1s shift, eV": {"HSE06": -0.04, "r²SCAN": -0.04, "PBEsol": -0.04}, "parts_of_PBEsol's_shift_eV": {"initial_state": -0.05, "final_state": 0.01}}, {"atom": "C67", "place": "5.8 Å into the 4H-SiC from interface 2", "bonds_angstrom": {"Si81": 1.883, "Si90": 1.885, "Si76": 1.889, "Si52": 1.892}, "iao_charge": -1.06, "C 1s shift, eV": {"HSE06": 0.01, "r²SCAN": 0.01, "PBEsol": 0.01}, "parts_of_PBEsol's_shift_eV": {"initial_state": 0.01, "final_state": 0.0}}], "with_the_defect": [{"charge": "+2", "net_spin_moment_mu_B": 0, "Fermi levels at which our DFT code's HSE06 has it lowest of the charges that stayed at the defect, in eV over the valence edge of 4H-SiC where that layer comes nearest, in a gap of 3.13 eV": [0.0, 1.28], "place": "6.4 Å into the 4H-SiC from interface 2", "new_bonds_angstrom": {"C67–C74": 1.52, "C74–C75": 1.52, "C74–C105": 1.5}, "broken_bonds_angstrom": {"Si59–C74": 3.55, "C74–Si78": 3.56, "C74–Si88": 3.57}, "atoms_with_a_hole": [{"atom": "C74", "which": "0.5 Å from the defect's centre", "place": "6.6 Å into the 4H-SiC from interface 2", "bonds_angstrom": {"C105": 1.505, "C75": 1.519, "C67": 1.525}, "bond_angles_degrees": [119, 119, 120], "iao_charge": 0.18, "size_check_eV": -0.05}, {"atom": "C67", "which": "1.6 Å from the defect's centre", "place": "5.9 Å into the 4H-SiC from interface 2", "bonds_angstrom": {"C74": 1.525, "Si52": 1.966, "Si81": 1.968, "Si76": 1.975}, "iao_charge": -0.72, "C 1s shift, eV": {"HSE06": 1.9, "r²SCAN": 1.85, "PBEsol": 1.73}, "parts_of_PBEsol's_shift_eV": {"initial_state": 1.94, "final_state": -0.21}, "change_eV": {"HSE06": 1.9, "r²SCAN": 1.84, "PBEsol": 1.72}, "parts_of_PBEsol's_change_eV": {"initial_state": 1.93, "final_state": -0.21}, "size_check_eV": -0.02}], "near_atoms_angstrom": {"C74": [0.11, 0.44, 0.18], "C75": [-1.08, 1.1, -0.5], "C105": [0.02, 0.08, 1.63], "C67": [1.48, 0.49, -0.5], "Si60": [-1.24, 1.18, -2.44], "Si120": [-1.69, -0.44, 2.43], "Si109": [1.3, -1.18, 2.43], "Si52": [1.65, 0.48, -2.46], "Si89": [-2.94, 0.72, 0.03], "Si81": [2.94, -0.72, 0.03], "C45": [-0.03, -0.08, -3.07], "Si84": [-0.82, 2.98, 0.02], "Si76": [2.14, 2.27, 0.04], "Si59": [-0.46, -1.81, -2.5], "Si106": [0.45, 1.81, 2.51], "Si78": [0.88, -3.02, -0.05], "Si88": [-2.19, -2.27, -0.08]}, "PBEsol's initial-state changes of the near atoms' lines, with no hole, eV": {"C74 1s": 4.28, "C75 1s": 1.96, "C105 1s": 1.87, "C67 1s": 1.93, "Si60 2p": 0.92, "Si120 2p": 0.89, "Si109 2p": 0.9, "Si52 2p": 0.91, "Si89 2p": 0.94, "Si81 2p": 0.96, "C45 1s": 1.03, "Si84 2p": 0.97, "Si76 2p": 0.97, "Si59 2p": 1.32, "Si106 2p": 0.94, "Si78 2p": 1.33, "Si88 2p": 1.35}}, {"charge": "+1", "net_spin_moment_mu_B": 1, "hirshfeld_spins_in_dft's_HSE06": {"C74": 0.47}, "Fermi levels at which our DFT code's HSE06 has it lowest of the charges that stayed at the defect, in eV over the valence edge of 4H-SiC where that layer comes nearest, in a gap of 3.13 eV": [1.29, 2.09], "place": "6.4 Å into the 4H-SiC from interface 2", "new_bonds_angstrom": {"C67–C74": 1.57, "C74–C75": 1.57, "C74–C105": 1.55}, "broken_bonds_angstrom": {"Si59–C74": 3.5, "C74–Si78": 3.53, "C74–Si88": 3.53}, "atoms_with_a_hole": [{"atom": "C74", "which": "0.5 Å from the defect's centre", "place": "6.6 Å into the 4H-SiC from interface 2", "bonds_angstrom": {"C105": 1.554, "C75": 1.569, "C67": 1.571}, "bond_angles_degrees": [118, 119, 119], "iao_charge": -0.04, "C 1s shift, eV": {"HSE06": 2.65, "r²SCAN": 2.58}, "change_eV": {"HSE06": 2.69, "r²SCAN": 2.62}, "size_check_eV": -0.02}, {"atom": "C67", "which": "1.7 Å from the defect's centre", "place": "5.9 Å into the 4H-SiC from interface 2", "bonds_angstrom": {"C74": 1.571, "Si76": 1.916, "Si81": 1.932, "Si52": 1.935}, "iao_charge": -0.75, "C 1s shift, eV": {"HSE06": 1.14, "r²SCAN": 1.12, "PBEsol": 1.09}, "parts_of_PBEsol's_shift_eV": {"initial_state": 1.18, "final_state": -0.09}, "change_eV": {"HSE06": 1.13, "r²SCAN": 1.12, "PBEsol": 1.08}, "parts_of_PBEsol's_change_eV": {"initial_state": 1.17, "final_state": -0.09}, "size_check_eV": -0.02}], "near_atoms_angstrom": {"C74": [0.11, 0.42, 0.17], "C75": [-1.11, 1.13, -0.51], "C67": [1.52, 0.51, -0.51], "C105": [0.03, 0.09, 1.69], "Si60": [-1.25, 1.17, -2.42], "Si120": [-1.67, -0.44, 2.43], "Si52": [1.65, 0.47, -2.44], "Si109": [1.28, -1.17, 2.43], "Si89": [-2.92, 0.73, 0.02], "Si81": [2.93, -0.71, 0.01], "C45": [-0.03, -0.09, -3.06], "Si84": [-0.83, 2.95, 0.01], "Si59": [-0.47, -1.81, -2.47], "Si76": [2.14, 2.24, 0.03], "Si106": [0.44, 1.78, 2.5], "Si88": [-2.18, -2.26, -0.09], "Si78": [0.89, -3.02, -0.05]}, "PBEsol's initial-state changes of the near atoms' lines, with no hole, eV": {"C74 1s": 2.78, "C75 1s": 1.2, "C67 1s": 1.17, "C105 1s": 1.09, "Si60 2p": 0.45, "Si120 2p": 0.42, "Si52 2p": 0.44, "Si109 2p": 0.42, "Si89 2p": 0.47, "Si81 2p": 0.49, "C45 1s": 0.62, "Si84 2p": 0.33, "Si59 2p": 0.9, "Si76 2p": 0.32, "Si106 2p": 0.27, "Si88 2p": 1.0, "Si78 2p": 1.0}}, {"charge": "−3", "net_spin_moment_mu_B": 1, "hirshfeld_spins_in_dft's_HSE06": {"C75": 0.54}, "Fermi levels at which our DFT code's HSE06 has it lowest of the charges that stayed at the defect, in eV over the valence edge of 4H-SiC where that layer comes nearest, in a gap of 3.13 eV": [2.71, 3.13], "place": "6.4 Å into the 4H-SiC from interface 2", "atoms_with_a_hole": [{"atom": "C74", "which": "2.1 Å from the defect's centre", "place": "5.7 Å into the 4H-SiC from interface 2", "bonds_angstrom": {"Si59": 1.767, "Si88": 1.772, "Si78": 1.784}, "bond_angles_degrees": [113, 113, 116], "iao_charge": -1.19, "C 1s shift, eV": {"HSE06": -3.22, "r²SCAN": -3.17, "PBEsol": -2.98}, "parts_of_PBEsol's_shift_eV": {"initial_state": -2.57, "final_state": -0.41}, "change_eV": {"HSE06": -3.18, "r²SCAN": -3.13, "PBEsol": -2.94}, "parts_of_PBEsol's_change_eV": {"initial_state": -2.52, "final_state": -0.42}, "size_check_eV": 0.0}, {"atom": "C67", "which": "2.1 Å from the defect's centre", "place": "5.7 Å into the 4H-SiC from interface 2", "bonds_angstrom": {"Si52": 1.774, "Si76": 1.777, "Si81": 1.783}, "bond_angles_degrees": [114, 114, 115], "iao_charge": -1.18, "C 1s shift, eV": {"HSE06": -3.18, "r²SCAN": -3.12, "PBEsol": -2.94}, "parts_of_PBEsol's_shift_eV": {"initial_state": -2.54, "final_state": -0.4}, "change_eV": {"HSE06": -3.18, "r²SCAN": -3.13, "PBEsol": -2.94}, "parts_of_PBEsol's_change_eV": {"initial_state": -2.55, "final_state": -0.39}, "size_check_eV": 0.0}], "near_atoms_angstrom": {"C74": [-0.47, -1.88, -0.69], "C67": [1.87, 0.55, -0.69], "C105": [-0.01, 0.02, 2.07], "C75": [-1.43, 1.35, -0.68], "Si109": [1.25, -1.19, 2.47], "Si78": [0.84, -2.91, -0.05], "Si120": [-1.67, -0.48, 2.48], "Si59": [-0.43, -1.73, -2.45], "Si52": [1.71, 0.5, -2.46], "Si81": [2.95, -0.7, -0.03], "Si88": [-2.1, -2.2, -0.05], "Si106": [0.42, 1.69, 2.49], "Si60": [-1.27, 1.2, -2.49], "Si76": [2.14, 2.17, -0.01], "Si84": [-0.83, 2.94, 0.0], "Si89": [-2.99, 0.72, 0.01], "C45": [-0.01, -0.02, -3.14]}, "PBEsol's initial-state changes of the near atoms' lines, with no hole, eV": {"C74 1s": -2.52, "C67 1s": -2.55, "C105 1s": -2.55, "C75 1s": -1.43, "Si109 2p": -1.49, "Si78 2p": -1.5, "Si120 2p": -1.51, "Si59 2p": -1.61, "Si52 2p": -1.61, "Si81 2p": -1.51, "Si88 2p": -1.57, "Si106 2p": -1.52, "Si60 2p": -1.39, "Si76 2p": -1.57, "Si84 2p": -1.34, "Si89 2p": -1.35, "C45 1s": -1.38}}], "agreement_of_the_functionals_on_the_changes": {"margin": 0.1, "all methods": {"on_each_atom's_sign": {"agree": 5, "disagree": 0}, "on_each_pair's_order": {"agree": 9, "disagree": 0, "too_close_to_tell": 1}}, "r²SCAN against HSE06": {"on_each_atom's_sign": {"agree": 5, "disagree": 0}, "on_each_pair's_order": {"agree": 9, "disagree": 0, "too_close_to_tell": 1}, "mean_difference": -0.008, "mean_absolute_difference_as_percent_of_the_mean_size": 2.0, "mean_absolute_difference_in_changes_between_atoms_as_percent_of_their_mean_size": 2.1}, "PBEsol against HSE06": {"on_each_atom's_sign": {"agree": 4, "disagree": 0}, "on_each_pair's_order": {"agree": 5, "disagree": 0, "too_close_to_tell": 1}, "mean_difference": 0.0625, "mean_absolute_difference_as_percent_of_the_mean_size": 7.6, "mean_absolute_difference_in_changes_between_atoms_as_percent_of_their_mean_size": 7.9}}, "median minutes for one hole on 32 CPUs, with each functional starting from the last one's orbitals": {"PBEsol": 4.0, "r²SCAN": 4.2, "HSE06": 26.5}, "run_times": ["single points of the ground state in VASP, in PBEsol, then r²SCAN, then HSE06, 4 runs (281 to 282 atoms): 1,246 to 5,364 s each on 32 vCPUs (AMD EPYC, Intel Xeon).", "single points with a core hole in VASP, in PBEsol, then r²SCAN, then HSE06, 8 runs (281 to 282 atoms): 1,084 to 3,665 s each on 32 vCPUs (AMD EPYC, Intel Xeon).", "single points with a core hole in VASP, in PBEsol, then r²SCAN, 2 runs (281 atoms): 415 to 562 s each on 32 vCPUs (AMD EPYC, Intel Xeon)."]}